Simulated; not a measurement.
{"formula": "In7Ga2", "space_group": "P-31m", "property": "Bader charges", "method": {"name": "r²SCAN, with Bader's analysis of the density", "program": "our DFT code", "known_error": "In our tests on over 100 crystals, our DFT code's and VASP's mean charges of an element differed by 0.01 e in the median, and by about 0.3 e at most, in perchlorates, where our DFT code's match a calculation with all the electrons."}, "notes": ["Sites are numbered by element in the order of the structure's list, and are given only where an element's atoms differ by 0.05 e or more.", "A Bader charge is not an oxidation state: in a salt it's usually smaller, and in an alloy it also counts how the atoms share the space.", "Our own script averages the atoms' charges, and gives any maximum of the density on a bond between two like atoms of a non-metal or metalloid to those atoms.", "Electrons between the atoms, as in an electride, count as an atom's unless the density has a maximum there."], "values": {"mean_charges_e": {"In": 0.06, "Ga": -0.21}, "charges_of_unlike_sites_e": {"In1": -0.03, "In2": 0.07}, "mean_basin_volumes_Å3": {"In": 26.7, "Ga": 23.1}}, "structure": {"cell": {"a": 7.965, "c": 4.239}, "sites": [["In", "1a", 0, 0, 0], ["In", "6k", 0.3424, 0, 0.2997], ["Ga", "2c", "1/3", "2/3", 0]], "relaxed_in": "r²SCAN", "starting_structure": "a calculated one from the Alexandria database"}, "ground_state": {"method": "r²SCAN", "program": "our DFT code", "energy_above_hull_meV_per_atom": 74, "magnetic_order": "none"}, "run_times": {"this_property": ["Our DFT code, r²SCAN single point with Bader charges (9 atoms, 588 k-points): 43 s on 4 vCPUs (Intel Xeon)."]}}